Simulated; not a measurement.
{"formula": "AgSe2", "space_group": "Pa-3", "property": "orbital make-up of the electronic states", "method": {"name": "r²SCAN, with Löwdin's projections of the states", "program": "our DFT code", "known_error": "In our tests on 61 crystals, our DFT code and VASP agreed within 0.05 eV on a centre and 1 point on a share nine times in ten, but another choice of orbitals often changes a share by 10 to 60% of itself, and typically moves a centre by 0.1 eV, or by 0.3 for an early metal's d and 0.7 for a metal's p."}, "notes": ["Our DFT code projects the states on free atoms' orbitals, made orthogonal by Löwdin's method, and our own script averages over energy, so counts and shares are approximate.", "A shell's centre is the mean energy of the middle 80% of its filled states, over all its element's atoms, and its marks are the means around their 10% and 90% points. Its count includes its share of the bonds, so a formally empty shell has one too.", "Energies are from the Fermi level, and states are counted down to −12 eV, or −17 for Se 4p. A shell may have gaps between its marks, so its centre is a mean and needn't be a level. Weight in a distant band can pull a mark far out, and the centre too.", "Densities of states are of both spins, and are converged to about 5%, except beside narrow peaks and in dips. Those at the Fermi level are averaged over about 0.1 eV, so beside a steep edge they take in its tail.", "The rest of the states lies in shells that aren't named, such as most elements' outer s, or in no orbital, as between the atoms. Most metals' empty p shells aren't projected on, so their neighbours' counts and shares take in part of that weight.", "These states are calculated without spin–orbit coupling, which would split Se 4p."], "structure": {"cell": {"a": 6.518}, "sites": [["Ag", "4a", 0, 0, 0], ["Se", "8c", 0.3976, 0.3976, 0.3976]], "relaxed_in": "r²SCAN", "starting_structure": "a calculated one, made by putting other elements into a structure from the Materials Project or the Crystallography Open Database and relaxing it with the learned potential PET-OMat"}, "values": {"filled_shells": {"Ag 4d": {"electrons_per_atom": 9.7, "centre_eV": -4.17, "lower_mark_eV": -5.3, "upper_mark_eV": -2.7}, "Se 4p": {"electrons_per_atom": 4.4, "centre_eV": -3.44, "lower_mark_eV": -6.2, "upper_mark_eV": -0.7}}, "states_at_the_fermi_level_per_eV_per_atom": 0.5, "mean_states_per_eV_per_atom_in_ranges_from_the_fermi_level": {"−1.5 to 0 eV": 0.54, "−0.3 to 0 eV": 0.54, "0 to 0.3 eV": 0.47, "0 to 1.5 eV": 0.22}, "shares_at_the_fermi_level_percent": {"Se 4p": 78, "Ag 4d": 18, "the rest": 4}, "states_at_the_fermi_level_per_eV_per_atom_of_its_element": {"Ag 4d": 0.26, "Se 4p": 0.58}}, "ground_state": {"method": "r²SCAN", "program": "our DFT code", "energy_above_hull_meV_per_atom": 0, "magnetic_order": "none"}, "notes_on_the_results": {"notes": ["Within 1.5 eV of the Fermi level the density of states, per eV and atom and averaged over about 0.1 eV, is highest (0.66) at −0.45 eV. Within 1.5 eV of the Fermi level it is lowest (0.000) at the upper end of that range."]}, "run_times": {"this_property": ["Our DFT code, r²SCAN single point with density of states (12 atoms, 6×6×6 k-mesh, 10×10×10 k-mesh for the density of states): 14 s on 16 vCPUs (AMD EPYC)."]}}